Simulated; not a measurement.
{"formula": "ZnIn2SnP4", "space_group": "I-42m", "property": "large polarons", "method": {"name": "r²SCAN, by Fröhlich's model and Feynman's solution of it, from the band masses, the Born charges and the vibrations at Γ", "program": "dft", "known_error": "In our tests on six simple semiconductors and halides, the electrons' coupling lay within 20% of the value that follows from measurements in five (listed by Devreese, arXiv:cond-mat/0004497) and was half of it in CuCl (whose measured phonon we took from memory), and holes, edges of d or f bands and compounds of Pb, Bi or Po weren't tested."}, "notes": ["Spin–orbit coupling is left out. Where an edge is made of the levels of In or Sn, other than s levels, it can change that carrier's mass severalfold, and the other values change with the mass.", "Masses are in electron masses, at the polar phonons' energy from each band edge, and α is the Fröhlich coupling. The model leaves out short-range forces, which can trap a carrier whatever its α."], "caution": "Some of these results are doubtful; see the notes after them.", "values": {"electron_frohlich_coupling": 0.112, "electron_polaron_binding_meV": 4.6, "electron_polaron_mass_m_e": 0.096, "hole_frohlich_coupling": 0.252, "hole_polaron_binding_meV": 10, "hole_polaron_mass_m_e": 0.47, "mean_longitudinal_polar_phonon_meV": 41}, "structure": {"cell": {"a": 5.775, "c": 11.588}, "sites": [["Zn", "2a", 0, 0, 0], ["In", "4d", 0, 0.5, 0.25], ["Sn", "2b", 0, 0, 0.5], ["P", "8i", 0.2401, 0.2401, 0.1189]], "relaxed_in": "r²SCAN", "starting_structure": "a calculated one, made by putting other elements into a structure from the Materials Project or the Crystallography Open Database and relaxing it with the learned potential PET-OMat"}, "ground_state": {"method": "r²SCAN", "program": "dft", "energy_above_hull_meV_per_atom": 8, "magnetic_order": "none"}, "notes_on_the_results": {"notes": ["ε∞ is 10.17 and ε₀ is 12.8, and 1/ε∞ − 1/ε₀, as a mean over directions, is 0.0205. The longitudinal polar modes that screen most lie at about 42 meV.", "Electrons, at Γ: the conductivity mass is 0.094, and α uses ⟨√m⟩² = 0.090. Summed over the polar modes, α is 0.11, and with a mean phonon of 41 meV the length √(ħ/2mω) is 32.0 Å. The polaron is bound by 4.6 meV, and its mass is 0.096.", "Holes, at Γ: the conductivity mass is 0.45, and α uses ⟨√m⟩² = 0.46, over 2 bands. Summed over the polar modes, α is 0.25, and with a mean phonon of 41 meV the length √(ħ/2mω) is 14.2 Å. The polaron is bound by 10.5 meV, and its mass is 0.47. By direction and band, the masses run from about 0.080 to 2.8 or more, so one mass stands for them only roughly.", "Each band within 0.12 eV of an edge is calculated out to 0.4 Å⁻¹ from it, and interpolated smoothly between the calculated directions. The conductivity mass is from the carriers' mean squared speed in those bands, by Boltzmann's weights. Their kT is set to two fifths of the phonons' energy, so that a parabolic band's current would be carried at that energy.", "For the coupling and the range of masses, a band is taken as a parabola in each direction, which understates α and the polaron's mass where it flattens further out. Where it doesn't reach the phonons' energy, the parabola is fitted where it comes nearest to that, and is rough. In the coupling, a split-off band counts by its Boltzmann factor at 300 K, or is left out if it's over 0.04 eV away and flat in some direction. A polaron's mass is the conductivity mass times the factor that Feynman's whole solution gives for the ellipsoid that best fits its band.", "With so narrow a calculated gap, ε∞ and a light band's mass can be far off, and the polarons' values with them.", "The remaining notes are on the crystal's structure and ground state.", "At its size, the gap in r²SCAN is typically 20 to 40% too narrow, by our tests, and can be under half the real one."]}, "run_times": {"this_property": ["r²SCAN DFPT Γ-point phonons, permittivity and Born charges with their ground state (8 atoms, 147 k-points, 256-point k-mesh for the field's response in a reduced basis): 4.0 min on 16 vCPUs (AMD EPYC).", "r²SCAN DFPT permittivity and Born charges with their ground state (8 atoms, 432 k-points, 1,512-point k-mesh for the field's response in a reduced basis): 9.8 min on 16 vCPUs (AMD EPYC).", "r²SCAN single point with band energies, 2 runs (8 atoms, 75 k-points): 8 s (bands at 10 k-points) and 13 s (bands at 49 k-points) on 4 vCPUs (AMD EPYC).", "Together these used 3.7 vCPU-hours."]}}